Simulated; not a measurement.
{"material": "amorphous Si₇₉N₁₁B₁₀ at 2.330 g/cm³", "nominal_atomic_percent": {"B": 10.0, "N": 11.0, "Si": 79.0}, "how_its_cells_were_made": "Learned potentials (NEPs) cooled 6 melts of about 100 atoms (starting temperature 2800 to 3500 K) at 6.4 to 490 K/ps, at the stated density. Of several coolings of each, the amorphous one of lowest energy was annealed by the learned potential PET-MAD. The amorphous ones were 6 from NEP89. VASP, in r²SCAN+rVV10 without spin, then relaxed each glass's atoms at 0 K. Springs hindered gas molecules from forming while it was hot. The density is an input. So fast a quench leaves far more dangling bonds than a real film has, and the composition may really crystallise or unmix.", "cell": "Number 2 of 6. One cell's values scatter about the glass's.", "atoms_in_the_cell": {"B": 10, "N": 12, "Si": 80}, "structure": {"method": "A learned potential's quench, last relaxed in r²SCAN+rVV10 by our DFT code.", "cubic_cell_side_angstrom": 12.16, "positions_angstrom": {"B": [[0.1, 10.5, 3.13], [1.72, 0.41, 9.93], [4.64, 8.22, 1.29], [2.17, 2.02, 10.42], [4.19, 3.72, 6.04], [8.3, 5.45, 8.96], [3.74, 10.06, 9.82], [5.69, 2.53, 1.0], [1.6, 0.39, 3.4], [7.13, 2.45, 9.18]], "N": [[8.49, 4.98, 7.64], [10.24, 7.05, 6.67], [5.0, 5.36, 11.9], [0.03, 9.19, 3.79], [7.15, 2.94, 1.32], [1.4, 1.79, 3.32], [7.39, 0.29, 0.92], [6.52, 2.94, 7.95], [11.53, 10.35, 1.89], [0.54, 7.97, 8.12], [3.96, 8.79, 4.52], [0.57, 11.65, 3.81]], "Si": [[11.88, 9.37, 5.47], [3.62, 3.2, 9.61], [0.21, 1.48, 9.15], [2.25, 9.16, 10.75], [11.2, 11.16, 0.4], [5.71, 6.86, 0.24], [2.66, 8.55, 0.81], [5.21, 3.23, 4.37], [4.37, 6.3, 8.78], [8.04, 6.41, 0.72], [4.81, 2.63, 7.58], [9.27, 10.12, 11.73], [11.35, 4.41, 10.43], [4.71, 1.68, 2.66], [4.48, 11.15, 11.49], [6.65, 6.97, 6.02], [3.01, 11.54, 8.76], [8.41, 9.32, 8.01], [7.65, 4.02, 10.29], [10.85, 1.34, 5.38], [6.21, 6.63, 3.78], [9.97, 0.77, 9.15], [2.14, 4.22, 0.94], [11.9, 6.91, 6.99], [7.9, 3.42, 7.04], [5.0, 0.34, 8.06], [6.75, 0.54, 9.73], [9.77, 8.69, 6.11], [4.51, 4.22, 0.93], [8.34, 6.51, 2.99], [5.16, 8.56, 3.19], [4.65, 5.08, 3.1], [8.35, 7.43, 9.46], [7.38, 11.57, 4.84], [3.23, 7.43, 5.42], [10.69, 2.19, 10.79], [11.16, 8.72, 2.45], [7.57, 3.2, 4.75], [2.53, 2.25, 2.07], [4.66, 5.73, 6.55], [5.99, 0.81, 12.01], [8.67, 1.2, 4.18], [2.8, 10.92, 0.93], [5.33, 4.74, 10.32], [1.39, 3.81, 10.93], [3.74, 10.48, 4.95], [8.14, 1.59, 1.83], [6.26, 9.06, 7.11], [8.57, 11.1, 9.62], [4.81, 8.64, 8.93], [10.14, 2.9, 1.46], [11.53, 6.72, 11.25], [0.13, 11.65, 5.53], [1.57, 8.6, 6.79], [5.84, 9.51, 0.2], [7.61, 10.73, 1.1], [9.45, 7.74, 11.47], [0.42, 2.74, 4.43], [2.11, 10.92, 6.67], [1.0, 7.47, 9.73], [5.61, 11.19, 6.22], [6.38, 8.09, 10.52], [8.24, 4.02, 0.41], [2.23, 5.42, 9.23], [2.53, 5.72, 3.98], [3.48, 11.83, 3.0], [0.98, 4.93, 7.25], [8.87, 6.02, 6.3], [7.23, 9.91, 3.28], [9.23, 4.84, 4.3], [2.21, 3.99, 5.53], [11.21, 4.17, 3.19], [0.84, 5.54, 2.38], [11.55, 1.29, 0.54], [11.63, 3.53, 8.26], [9.91, 2.22, 7.34], [0.99, 11.12, 11.24], [1.75, 1.18, 0.07], [0.48, 7.4, 1.11], [9.1, 8.55, 3.74]]}}, "density": {"method": "It's an input.", "g_per_cm3": 2.33}, "pressure": {"method": "The static pressure at that density, in r²SCAN+rVV10 by our DFT code.", "known_error": "It was within 1.5 GPa of VASP's in 19 films. It depends on the quench, and isn't a prediction of a deposited film's stress.", "gpa": 0.2}, "thermal_conductivity": {"method": "Calculated by the harmonic theory of Allen and Feldman, in r²SCAN+rVV10 without spin, by our plane-wave PAW DFT code. That relaxed the cell's atoms again at its volume, to 0.003 eV/Å, and found its force constants by perturbation theory, at 500 eV and the k-point (¼, ¼, ¼). They were interpolated to 4×4×4 wavevectors. The long-ranged forces of the Born charges are left out in this cell, where the filled and empty levels at that k-point, which may be a defect's, lie within 0.5 eV, and the levels there are smeared by 0.05 eV. A mode's diffusivity sums its couplings to the others by the heat flux, and we gave that sum's delta function a Gaussian's standard deviation of 1.2 meV, which is four spacings of the lower half of the modes. The modes have Bose–Einstein statistics, and the structure is frozen at every temperature. Anharmonicity, the long free paths of sound waves, any electrons' heat and a film's interfaces are left out.", "known_error": "It failed its check, and can read far too low. For 17 films of silicon nitride, silicon and carbon at room temperature, it gave a median 0.7 of the measured value, and 0.4 to 1.0 for eight in ten. It told them apart no better than one constant does. Hydrogenated silicon came out at a third of the measured value, and a bulk diamond-like carbon at under a tenth. Three carbon films read 0.8 to 1.5 at room temperature, and 0.4 to 0.9 at 100 K.", "cautions": ["Some of these results are doubtful; see the notes after them."], "at_300_k_w_per_m_k": 0.742, "along_x_y_and_z_at_300_k_w_per_m_k": [0.708, 0.774, 0.746], "by_temperature_w_per_m_k": {"100 K": 0.429, "150 K": 0.576, "200 K": 0.661, "250 K": 0.711, "300 K": 0.742, "400 K": 0.777, "500 K": 0.795, "600 K": 0.805}, "notes_on_the_results": {"cautions": ["In this cell, halving or doubling the Gaussian changes the value at 100 K by 15%."]}}, "run_times": ["r²SCAN+rVV10 relaxation, perturbation theory and Allen–Feldman sums in our DFT code (102 atoms): 705 s on 16 vCPUs (AMD EPYC)."]}